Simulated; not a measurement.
{"formula": "VPd9Cu2", "space_group": "P4/mmm", "property": "electric field gradients and quadrupole couplings", "method": {"name": "r²SCAN", "program": "our DFT code", "known_error": "In our tests on 74 crystals, none a known magnet or with a U, 83 quadrupole couplings lay typically 10% from the measured ones, but small ones can be far off, and in four salts with nearly degenerate d orbitals Fe's Mössbauer splittings were mostly 1.6 to 3 times too large."}, "notes": ["The gradients are for atoms at rest. Vzz is the tensor's principal value of largest size. A coupling is the size of eQVzz/h, for the isotope's tabulated quadrupole moment Q (Stone, IAEA, INDC(NDS)-0833, 2021). A site's number counts its element's sites in the structure's order.", "The gradients are those of the magnetic state, whose order, uneven filling of the orbitals or slight distortion can give a site a gradient or an asymmetry that the structure's symmetry forbids. Where it makes a site's atoms differ, the largest is given. An NQR line leaves out the hyperfine field of that order, which would split it.", "The remaining notes are on the crystal's structure and ground state.", "r²SCAN can give a metal moments that are too large, or that the real one lacks, and can choose the wrong order."], "caution": "Some of these results are doubtful; see the notes after them.", "structure": {"cell": {"a": 3.85, "c": 11.563}, "sites": [["V", "1a", 0, 0, 0], ["Pd", "1c", 0.5, 0.5, 0], ["Pd", "2e", 0, 0.5, 0.5], ["Pd", "2h", 0.5, 0.5, 0.3327], ["Pd", "4i", 0, 0.5, 0.166], ["Cu", "2g", 0, 0, 0.3362]], "relaxed_in": "r²SCAN", "starting_structure": "a calculated one from the Alexandria database"}, "values": {"sites": {"V": {"Vzz_1e21_V_per_m2": -0.97, "asymmetry": 0.0, "isotope": "51V", "quadrupole_coupling_size_MHz": 1.22, "highest_NQR_line_MHz": 0.262}, "Pd1": {"Vzz_1e21_V_per_m2": -7.05, "asymmetry": 0.0, "isotope": "105Pd", "quadrupole_coupling_size_MHz": 113, "highest_NQR_line_MHz": 33.8}, "Pd2": {"Vzz_1e21_V_per_m2": 1.2, "asymmetry": 0.96, "isotope": "105Pd", "quadrupole_coupling_size_MHz": 19.2, "highest_NQR_line_MHz": 5.11}, "Pd3": {"Vzz_1e21_V_per_m2": 1.0, "asymmetry": 0.0, "isotope": "105Pd", "quadrupole_coupling_size_MHz": 16.0, "highest_NQR_line_MHz": 4.81}, "Pd4": {"Vzz_1e21_V_per_m2": -3.54, "asymmetry": 0.09, "isotope": "105Pd", "quadrupole_coupling_size_MHz": 56.5, "highest_NQR_line_MHz": 16.9}, "Cu": {"Vzz_1e21_V_per_m2": 0.27, "asymmetry": 0.0, "Vzz_axis": "along c", "isotope": "63Cu", "quadrupole_coupling_size_MHz": 1.44, "highest_NQR_line_MHz": 0.719}}}, "ground_state": {"method": "r²SCAN", "program": "our DFT code", "energy_above_hull_meV_per_atom": 25, "magnetic_order": "antiferromagnetic"}, "notes_on_the_results": {"notes": ["At Cu, a coarser mesh of k-points changes the gradient by 11%.", "By Löwdin's projections, Cu's d orbitals hold 9.77 electrons, and dxy + dx²−y² − (dxz + dyz)/2 − dz² is 0.00, with z along the axis of Vzz. These counts move charge from anions to cations, so they compare only between sites with like neighbours, and to about 0.03 electron. A positive imbalance makes Vzz more positive, but uneven p orbitals, which aren't counted, often outweigh it.", "The gradient at Pd1, Pd2, Pd3 and Pd4 is what is left of large parts that cancel. In our repeats of gradients over 0.3 × 10²¹ V/m² that passed our other checks, our DFT code's and VASP's sizes differed by over a quarter at 3 of 36 sites of Pd and 12 of 55 of Pt.", "At V, Pd1, Pd2, Pd3 and Pd4, a coarser mesh of k-points may change the gradient by up to a quarter, or by 0.04 × 10²¹ V/m² where it is small.", "Where the asymmetry is near 1, Vzz's sign and axis say little."]}, "run_times": {"this_property": ["Our DFT code, r²SCAN single point with electric field gradients, 2 runs (24 atoms, spin-polarised): 36 s (294 k-points) and 88 s (576 k-points) on 16 vCPUs (AMD EPYC).", "Our DFT code, r²SCAN single point (24 atoms, 294 k-points, spin-polarised): 69 s on 16 vCPUs (AMD EPYC).", "Together these used 51 vCPU-minutes."]}}